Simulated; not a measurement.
{"formula": "WMo2O8", "space_group": "C2/m", "property": "effective masses", "method": {"name": "r²SCAN+U+rVV10 without spin–orbit coupling or phonons, as the bare bands' conductivity masses, averaged over each edge's carriers at 300 K", "program": "The DFT code and BoltzTraP2 26.3.1", "known_error": "We have no test on magnets, whose masses depend strongly on the functional and the U."}, "notes": ["A carrier's mass is the harmonic mean over directions.", "The distance to the next band is the least at one k-point, among the states within 0.1 eV of the edge.", "Spin–orbit coupling on its heavy atoms can change the masses markedly.", "The moments are held in their order, which a real crystal may have lost at 300 K. Another order, even of nearly the same energy, can halve or double a heavy mass.", "Values are capped at 50 mₑ. A heavier mass is only rough, and the interpolation's noise can make it far too light.", "These masses can depend strongly on the U, and with the same U two codes differed by a quarter in one of our tests. Real carriers in such a crystal may hop as small polarons, which are left out.", "The remaining notes are on the crystal's structure and ground state.", "The magnetic orders were compared without spin–orbit coupling, which is strong on W, and can change which is lowest.", "r²SCAN+U+rVV10 can choose the wrong magnetic order, or give one to a crystal that really has none.", "A U can give moments to a compound with one d electron that really has none, as it does the metal SrVO₃, and VO₂, whose ions really pair."], "caution": "The crystal's structure or ground state is in some doubt; see the notes after the results.", "structure": {"cell": {"a": 9.249, "b": 5.901, "c": 5.608, "beta": 95.23}, "sites": [["W", "2a", 0, 0, 0], ["Mo", "4i", 0.3573, 0, 0.3113], ["O", "4i", 0.1616, 0, 0.2573], ["O", "4i", 0.3884, 0, 0.6218], ["O", "8j", 0.1011, 0.2365, 0.8312]], "relaxed_in": "r²SCAN+U+rVV10 (U = 3 eV on W and 2.7 eV on Mo)", "starting_structure": "a calculated one from the Open Quantum Materials Database"}, "values": {"electron_mass_mₑ": 2.6, "electron_masses_by_direction_mₑ": {"along b": 1.5, "at 42° from the normal to the ab plane": 2.6, "at 42° from a": 9.9}, "electron_density_of_states_mass_mₑ": 5.3, "effective_density_of_conduction_states_at_300_K_per_cm3": 3.1e+20, "distance_to_the_next_conduction_band_of_its_spin_eV": 0.19, "hole_mass_mₑ": 1.1, "hole_masses_by_direction_mₑ": {"along b": 0.55, "along a": 1.1, "normal to the ab plane": "over 50"}, "hole_density_of_states_mass_mₑ": 2.8, "effective_density_of_valence_states_at_300_K_per_cm3": 1.2e+20, "distance_to_the_next_valence_band_of_its_spin_eV": 0.35}, "ground_state": {"method": "r²SCAN+U+rVV10", "program": "dft", "energy_above_hull_meV_per_atom": 144, "magnetic_order": "antiferromagnetic"}, "notes_on_the_results": {"notes": ["Holes: 0.55 mₑ along b, 1.12 along a and 280 normal to the ab plane, with a harmonic mean of 1.10. Their density-of-states mass, with all bands and valleys, is 2.80 mₑ. At the edge's own wavevector, the next band of its spin lies 0.48 eV lower. Among the states within 0.1 eV of the edge, that vertical distance falls to about 0.35 eV.", "The magnetic cell is twice as large as the crystal's primitive cell. That folds the bands, so the next band can be the same one, brought from another wavevector.", "The remaining notes are on the crystal's structure and ground state.", "The crystal's relaxation began in space group P-3m1 with 11 atoms in the primitive cell, and didn't keep that symmetry.", "Two compounds that might be among its lowest competing phases, Mo₄O₁₁ (from the Materials Project, space group Pna2_1, with 60 atoms in its primitive cell) and W₂₅O₇₃ (from the Materials Project, space group P2/c, with 196 atoms in its primitive cell), went uncalculated, so the energy above the hull may be too low.", "Against the structure on which the magnetic orders were first compared, the lowest one's relaxation strains the crystal by up to 4.3% and shifts atoms by up to 0.08 Å.", "The gap in r²SCAN+U+rVV10 may be too narrow, but a U on Mo or W can also open a gap in a crystal that is really a metal."]}, "run_times": {"this_property": ["r²SCAN+U+rVV10 single point with band energies, 7 runs (22 atoms, 500 k-points, spin-polarised): from 97 s (bands at 320 k-points) to 4.2 min (bands at 260 k-points) on 16 vCPUs, summing to 19 min.", "BoltzTraP2, band interpolation and Boltzmann transport (22 atoms, 12 bands, 563 irreducible k-points): 38 s on 4 vCPUs (AMD EPYC).", "Together these used 5.1 vCPU-hours."]}}